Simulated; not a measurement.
{"formula": "NiAl6Ge2", "space_group": "P-62m", "property": "orbital make-up of the electronic states", "method": {"name": "r²SCAN, with Löwdin's projections of the states", "program": "our DFT code", "known_error": "In our tests on 61 crystals, our DFT code and VASP agreed within 0.05 eV on a centre and 1 point on a share nine times in ten, but another choice of orbitals often changes a share by 10 to 60% of itself, and typically moves a centre by 0.1 eV, or by 0.3 for an early metal's d and 0.7 for a metal's p."}, "notes": ["Our DFT code projects the states on free atoms' orbitals, made orthogonal by Löwdin's method, and our own script averages over energy, so counts and shares are approximate.", "A shell's centre is the mean energy of the middle 80% of its filled states, over all its element's atoms, and its marks are the means around their 10% and 90% points. Its count includes its share of the bonds, so a formally empty shell has one too.", "Energies are from the Fermi level, and states are counted down to −12 eV, or −17 for Al 3p, Ge 4s and Ge 4p. A shell may have gaps between its marks, so its centre is a mean and needn't be a level. Weight in a distant band can pull a mark far out, and the centre too.", "Densities of states are of both spins, and are converged to about 5%, except beside narrow peaks and in dips. Those at the Fermi level are averaged over about 0.1 eV, so beside a steep edge they take in its tail.", "The rest of the states lies in shells that aren't named, such as most elements' outer s, or in no orbital, as between the atoms. Most metals' empty p shells aren't projected on, so their neighbours' counts and shares take in part of that weight."], "structure": {"cell": {"a": 6.605, "c": 3.782}, "sites": [["Ni", "1a", 0, 0, 0], ["Al", "3f", 0.3727, 0, 0], ["Al", "3g", 0.7593, 0, 0.5], ["Ge", "2d", "1/3", "2/3", 0.5]], "relaxed_in": "r²SCAN", "starting_structure": "a calculated one from the Alexandria database"}, "values": {"filled_shells": {"Ni 3d": {"electrons_per_atom": 8.9, "centre_eV": -3.22, "lower_mark_eV": -4.4, "upper_mark_eV": -2.1}, "Al 3p": {"electrons_per_atom": 2.0, "centre_eV": -5.01, "lower_mark_eV": -10.5, "upper_mark_eV": -1.2}, "Ge 4s": {"electrons_per_atom": 1.3, "centre_eV": -9.01, "lower_mark_eV": -12.0, "upper_mark_eV": -3.5}, "Ge 4p": {"electrons_per_atom": 3.0, "centre_eV": -4.06, "lower_mark_eV": -7.9, "upper_mark_eV": -1.3}}, "states_at_the_fermi_level_per_eV_per_atom": 0.38, "mean_states_per_eV_per_atom_in_ranges_from_the_fermi_level": {"−1.5 to 0 eV": 0.26, "−0.3 to 0 eV": 0.28, "0 to 0.3 eV": 0.37, "0 to 1.5 eV": 0.39}, "shares_at_the_fermi_level_percent": {"Al 3p": 42, "Ge 4p": 12, "Ni 3d": 10, "Ge 4s": 6, "the rest": 30}, "states_at_the_fermi_level_per_eV_per_atom_of_its_element": {"Ni 3d": 0.35, "Al 3p": 0.23, "Ge 4s": 0.1, "Ge 4p": 0.21}}, "ground_state": {"method": "r²SCAN", "program": "our DFT code", "energy_above_hull_meV_per_atom": 80, "magnetic_order": "none"}, "notes_on_the_results": {"notes": ["Within 1.5 eV of the Fermi level the density of states, per eV and atom and averaged over about 0.1 eV, is highest (0.47) at +1.45 eV. Within 1.5 eV of the Fermi level it is lowest (0.18) at −0.50 eV."]}, "run_times": {"this_property": ["Our DFT code, r²SCAN single point with density of states (9 atoms, 324 k-points, 2,448-point k-mesh for the density of states): 38 s on 4 vCPUs (AMD EPYC)."]}}